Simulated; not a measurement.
{"material": "amorphous Si₅₆Ge₂₅Zn₁₂Ti₇ oxide", "family": "silicate glasses and oxynitrides", "design": {"base": "Si", "second": "Ge", "second_percent": 25, "third": "Ti", "third_percent": 7, "fourth": "Zn", "fourth_percent": 12, "nitrogen": 0}, "nominal_atomic_percent": {"Ge": 8.68, "O": 65.28, "Si": 19.44, "Ti": 2.43, "Zn": 4.17}, "method": "One cell of this glass, which learned potentials quenched from the melt and DFT then relaxed. One cell's values scatter about the glass's. Springs kept the hot anions from pairing. So fast a quench leaves more disorder than a real glass has, and the composition may really crystallise or unmix. VASP then calculated the cells in r²SCAN+rVV10 at one k-point, without spin. A cell counts as relaxed if no force is over 0.15 eV/Å. A learned potential proposes how the ions follow a strain or a field, and directions in which it slides are pinned. That can leave one cell's modulus a fifth too high. The moduli are Voigt's averages, an upper bound. Neighbours are counted within 1.32 times the cation's usual distance to its three nearest anions, and their means are over the cations. The mean bond length averages each kind of bond's median. The formation energy is from the elements' crystals and molecules, whose runs had their own cutoff and k-meshes, with no correction. The electrons' responses are plain r²SCAN's. The spectrum is of independent electrons on a finer mesh, with the empty bands raised by HSE06's shift. Tauc's line is fitted where α is 30,000 to 100,000 per cm, and no gap is given where it ends well below the cells' lowest transitions. The index is at 633 nm, from ε∞ in a finite field, with that spectrum's dispersion.", "check_against_measurements": {"summary": "Against measurements on dense films and bulk glasses of oxides and oxynitrides, this method's mean error, and its root-mean-square error in a change, were: density 1% low and 5% (45 cases); Young's modulus 18% low and 21% (29 cases); index 1% high and 3% (34 cases); dielectric constant κ 3% low and 37% (76 cases); Tauc gap 13% low and 23% (31 cases, and 1 with no value). Over amorphous materials of all sorts, they were 1% high and 2% for 50 bond lengths, and 1% high and 13% for 53 coordination numbers. No formation energy or thermal conductivity was compared.", "properties": {"density": {"bar": "met", "least_change_taken_as_resolved": "12%"}, "Young's modulus": {"bar": "missed, with an error in a change of 21% (23% among films), against a bar of 11% and 64% for predicting no change", "least_change_taken_as_resolved": "26%"}, "refractive index": {"bar": "missed, with an error in a change of 4.1% among films, against a bar of 3.5% and 19% for predicting no change", "least_change_taken_as_resolved": "7%"}, "dielectric constant κ": {"bar": "missed, with an error in a change of 37% (45% among films), against a bar of 15% and 90% for predicting no change", "least_change_taken_as_resolved": "45%"}, "Tauc gap": {"bar": "missed, with an error in a change of 23%, against a bar of 9% and 39% for predicting no change", "least_change_taken_as_resolved": "26%"}, "mean bond length": {"bar": "missed, with an error in a change of 2.7% among films, against a bar of 2% and 22% for predicting no change", "least_change_taken_as_resolved": "4%"}, "mean coordination number": {"bar": "missed, with an error in a change of 13% (15% among films), against a bar of 10% and 69% for predicting no change", "least_change_taken_as_resolved": "17%"}}}, "atoms_in_the_cell": {"Ge": 9, "O": 64, "Si": 19, "Ti": 2, "Zn": 4}, "density_g_per_cm3": 2.84, "youngs_modulus_gpa": 52.032, "mean_coordination": 4.059, "mean_bond_length_angstrom": 1.713, "formation_energy_ev_per_atom": -2.501, "static_dielectric_constant": 5.273, "refractive_index": 1.563, "tauc_gap_ev": 4.812, "bulk_modulus_gpa": 28.689, "shear_modulus_gpa": 21.722, "electronic_dielectric_constant": 2.401, "hse06_gap_between_levels_at_gamma_ev": 5.099, "failures": [], "structure_from_the_learned_potential": {"cubic_cell_side_angstrom": 11.514, "positions_angstrom": {"Ge": [[10.848, 4.273, 8.699], [11.022, 0.225, 7.164], [10.021, 8.5, 4.005], [6.608, 6.587, 6.974], [7.062, 8.557, 4.481], [8.003, 4.736, 5.186], [2.246, 4.062, 4.754], [6.658, 3.775, 1.393], [4.499, 9.082, 9.143]], "O": [[10.206, 0.619, 8.66], [5.884, 9.479, 3.498], [2.689, 9.944, 7.033], [2.252, 2.545, 5.627], [7.014, 7.934, 7.991], [4.816, 2.616, 3.837], [5.885, 8.718, 10.233], [5.286, 5.702, 7.705], [7.25, 10.723, 0.373], [11.157, 7.714, 2.89], [8.834, 5.601, 3.929], [5.126, 10.139, 7.903], [4.444, 0.322, 2.622], [3.213, 9.914, 9.927], [10.178, 1.069, 5.903], [10.232, 7.917, 8.342], [11.203, 10.012, 7.101], [9.735, 5.96, 1.42], [3.794, 4.869, 4.567], [0.547, 0.932, 10.77], [1.145, 0.778, 7.383], [10.747, 4.041, 2.895], [5.568, 4.722, 2.431], [0.725, 7.666, 6.528], [7.254, 10.035, 5.462], [3.808, 9.943, 0.986], [9.62, 3.068, 9.674], [7.983, 10.022, 9.393], [8.81, 3.201, 5.213], [0.593, 9.929, 10.115], [1.077, 5.229, 5.336], [3.807, 7.502, 8.934], [6.172, 2.098, 1.633], [2.736, 6.003, 7.102], [2.611, 2.712, 10.804], [0.663, 3.98, 9.807], [0.188, 5.589, 7.849], [0.896, 5.357, 1.324], [1.831, 3.615, 3.142], [8.339, 2.084, 7.58], [10.97, 7.252, 10.875], [8.391, 7.56, 10.202], [1.261, 8.236, 1.167], [4.691, 10.898, 5.419], [3.708, 0.889, 7.224], [2.486, 0.78, 1.03], [9.814, 8.147, 5.722], [6.785, 4.324, 11.291], [6.335, 7.226, 5.352], [8.398, 8.268, 3.411], [8.006, 5.534, 6.757], [10.619, 3.312, 7.218], [7.978, 1.043, 10.045], [8.276, 3.805, 2.083], [2.435, 2.969, 8.153], [3.258, 4.991, 9.467], [0.633, 2.723, 1.075], [6.551, 0.629, 3.923], [2.163, 10.436, 2.945], [0.154, 10.636, 1.116], [6.319, 4.443, 4.963], [10.883, 10.0, 3.798], [9.655, 5.486, 9.425], [9.756, 10.969, 11.063]], "Si": [[2.251, 3.703, 9.569], [8.199, 11.047, 10.66], [3.191, 11.138, 1.909], [9.392, 4.871, 2.563], [3.795, 6.021, 8.313], [9.02, 1.689, 9.01], [5.522, 1.458, 2.97], [2.39, 1.804, 7.059], [0.645, 3.944, 2.111], [1.173, 6.105, 6.707], [11.357, 11.001, 11.07], [6.049, 10.751, 4.58], [10.86, 8.424, 6.938], [1.579, 1.792, 0.166], [4.007, 10.823, 6.88], [5.116, 4.206, 3.918], [9.468, 2.444, 6.45], [9.887, 7.113, 9.704], [7.346, 8.552, 9.45]], "Ti": [[11.407, 6.835, 1.122], [0.63, 9.576, 2.466]], "Zn": [[8.428, 4.383, 10.519], [2.208, 9.143, 11.335], [1.68, 10.175, 8.571], [5.607, 10.05, 0.612]]}}, "structure_relaxed_by_dft": {"cubic_cell_side_angstrom": 11.452, "positions_angstrom": {"Ge": [[10.789, 4.241, 8.678], [10.93, 0.21, 7.128], [9.948, 8.414, 3.947], [6.574, 6.563, 6.939], [7.017, 8.506, 4.412], [8.003, 4.746, 5.157], [2.222, 4.016, 4.735], [6.597, 3.818, 1.399], [4.471, 9.057, 9.11]], "O": [[10.108, 0.585, 8.625], [5.846, 9.454, 3.435], [2.7, 9.864, 6.949], [2.196, 2.483, 5.582], [6.953, 7.906, 7.975], [4.815, 2.617, 3.841], [5.838, 8.681, 10.229], [5.255, 5.666, 7.655], [7.205, 10.663, 0.433], [11.109, 7.628, 2.862], [8.862, 5.621, 3.917], [5.121, 10.1, 7.866], [4.438, 0.323, 2.617], [3.176, 9.908, 9.863], [10.107, 1.053, 5.854], [10.121, 7.877, 8.28], [11.133, 9.943, 7.04], [9.698, 5.913, 1.361], [3.764, 4.847, 4.601], [0.567, 0.9, 10.664], [1.123, 0.74, 7.385], [10.704, 4.004, 2.86], [5.503, 4.754, 2.441], [0.684, 7.617, 6.459], [7.251, 9.979, 5.396], [3.789, 9.839, 1.01], [9.574, 3.044, 9.651], [7.921, 9.993, 9.369], [8.785, 3.2, 5.17], [0.549, 9.84, 10.007], [1.039, 5.175, 5.302], [3.784, 7.474, 8.903], [6.112, 2.132, 1.596], [2.703, 5.976, 7.074], [2.628, 2.665, 10.735], [0.668, 3.977, 9.796], [0.163, 5.568, 7.818], [0.928, 5.299, 1.277], [1.859, 3.582, 3.106], [8.282, 2.098, 7.545], [10.952, 7.225, 10.785], [8.343, 7.538, 10.191], [1.291, 8.166, 1.178], [4.709, 10.883, 5.38], [3.679, 0.882, 7.212], [2.491, 0.73, 1.008], [9.7, 8.083, 5.666], [6.741, 4.389, 11.242], [6.28, 7.204, 5.314], [8.332, 8.222, 3.308], [8.004, 5.546, 6.731], [10.59, 3.265, 7.195], [7.903, 1.059, 10.03], [8.201, 3.815, 2.123], [2.384, 2.976, 8.092], [3.27, 4.954, 9.432], [0.637, 2.659, 1.062], [6.572, 0.652, 3.865], [2.16, 10.372, 2.974], [0.209, 10.55, 1.083], [6.312, 4.468, 4.95], [10.813, 9.924, 3.759], [9.585, 5.459, 9.387], [9.695, 10.923, 11.043]], "Si": [[2.248, 3.683, 9.53], [8.136, 11.006, 10.648], [3.19, 11.052, 1.921], [9.363, 4.86, 2.539], [3.774, 5.993, 8.276], [8.944, 1.681, 8.979], [5.509, 1.473, 2.942], [2.352, 1.78, 7.032], [0.664, 3.897, 2.078], [1.143, 6.065, 6.665], [11.292, 10.923, 10.982], [6.053, 10.721, 4.527], [10.756, 8.365, 6.877], [1.591, 1.745, 0.146], [4.008, 10.77, 6.83], [5.089, 4.213, 3.929], [9.421, 2.435, 6.413], [9.825, 7.082, 9.656], [7.294, 8.518, 9.434]], "Ti": [[11.384, 6.784, 1.084], [0.648, 9.503, 2.46]], "Zn": [[8.393, 4.374, 10.493], [2.172, 9.122, 11.266], [1.657, 10.12, 8.474], [5.596, 9.909, 0.68]]}}, "run_times": ["melt and quench on the learned potential PET-MAD-S 1.6 (with VASP's single points, to correct its pressure), 6 runs (98 to 103 atoms): 4,497 to 7,396 s each on 4 vCPUs (Intel Xeon).", "r²SCAN+rVV10 relaxation in VASP, 6 runs (98 to 103 atoms): 1,281 to 2,571 s each on 16 vCPUs (AMD EPYC, Intel Xeon).", "r²SCAN response to a field in VASP, 4 runs (98 to 101 atoms): 1,196 to 2,347 s each on 16 vCPUs (AMD EPYC, Intel Xeon).", "r²SCAN+rVV10 force constants in VASP, 4 runs (98 to 101 atoms): 1,050 to 1,692 s each on 16 vCPUs (AMD EPYC, Intel Xeon).", "r²SCAN+rVV10 elastic constants in VASP, 5 runs (98 to 101 atoms): 2,174 to 3,590 s each on 16 vCPUs (AMD EPYC, Intel Xeon).", "HSE06 levels in VASP, 4 runs (98 to 101 atoms): 253 to 291 s each on 16 vCPUs (AMD EPYC).", "r²SCAN optical spectrum in VASP, 4 runs (98 to 101 atoms): 477 to 648 s each on 16 vCPUs (AMD EPYC, Intel Xeon).", "r²SCAN response to a field in VASP (again, by damped steps, as the Born charges had missed their sum rule) (98 atoms): 3,141 s on 16 vCPUs (AMD EPYC).", "r²SCAN+rVV10 elastic constants in VASP, with no result: 3,563 s on 16 vCPUs (AMD EPYC)."]}